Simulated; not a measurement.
{"formula": "Ag2Ga2SeS3", "space_group": "C2", "property": "point defect", "of": {"defect": "Ag on Ga's site"}, "method": {"name": "r²SCAN supercell at one k-point, searched from several starting structures in PBEsol, corrected for its size, and set against HSE06's band edges", "program": "VASP 6.6.1, with our DFT code for the band edges and the permittivity, and pydefect 0.10.1 for the correction", "known_error": "This sort of defect wasn't checked systematically, but donors' levels deeper than 0.1 eV were 0.4 eV from measured ones on average, and anion vacancies' 0.6 eV; formation energies were 0.5 eV off for Schottky and Frenkel pairs, nearly all in halides, and a like calculation of neutral oxygen vacancies was 0.8 eV off."}, "notes": ["Charges from +2 to −4 were calculated, in a supercell of 48 atoms whose images lie 10.6 Å apart. There, at one mean-value k-point, away from Γ, VASP relaxed 23 defect structures with PBEsol, and then, with r²SCAN, the best at each charge that the defect held. A relaxation stops, often at its first step in the second functional, once it is predicted to gain under 4 meV more in the first or 8 meV in the second, and that gain is counted. One that runs out of steps may have up to 50 meV left. The size correction (after Kumagai and Oba) uses a static permittivity of 9.4 to 9.6 by axis.", "Where Ag has a partly filled d or f shell, its levels are less sure, since r²SCAN misplaces such a shell.", "Only the nearest neighbours are listed, so longer bonds may be left out.", "The remaining notes are on the crystal's structure and ground state.", "r²SCAN puts Cu's and Ag's filled d levels too high, so such a compound's gap is typically 0.6 to 1.1 eV too narrow, and can close."], "caution": "Some of these results are doubtful; see the notes after them.", "structure": {"cell": {"a": 11.988, "b": 5.763, "c": 5.877, "beta": 118.54}, "sites": [["Ag", "4c", 0.135, 0, 0.871], ["Ga", "4c", 0.126, 0.4825, 0.3803], ["Se", "2a", 0, 0.7101, 0], ["S", "2b", 0, 0.2732, 0.5], ["S", "4c", 0.249, 0.2322, 0.2919]], "relaxed_in": "r²SCAN", "starting_structure": "a calculated one from the Materials Project"}, "values": {"host_band_gap_eV": 2.03, "stable_charges": [0, -1, -2], "further_charges_may_be_stable": true, "transition_levels": [{"charges": "0/-1", "above_valence_band_eV": null, "below_conduction_band_eV": null}, {"charges": "-1/-2", "above_valence_band_eV": 1.29, "below_conduction_band_eV": 0.73}], "formation_energy_with_fermi_level_at_valence_band_top_eV": {"+2": 2.06, "+1": 2.18, "0": null, "-1": 2.19, "-2": 3.49}, "formation_energy_with_fermi_level_in_mid_gap_eV": 1.18, "growth_for_these_energies": {"favours_the_defect": "most", "chemical_potentials_from_elements_at_0_K_eV": {"Ag": -0.2, "Ga": -1.9}, "in_equilibrium_with": ["solid AgGaS₂ from the Materials Project", "solid AgSe₂ (structure by analogy)", "solid Ag₉GaSe₆ from the Materials Project"]}, "opposite_growth": {"chemical_potentials_from_elements_at_0_K_eV": {"Ag": 0.0, "Ga": -0.6}, "in_equilibrium_with": ["solid AgGaS₂ from the Materials Project", "solid GaSe from the Materials Project"], "adds_to_formation_energy_eV": 1.1}, "unpaired_electrons": {"0": 0, "-1": 1, "-2": 0}}, "ground_state": {"method": "r²SCAN", "program": "our DFT code", "energy_above_hull_meV_per_atom": 3, "magnetic_order": "none"}, "notes_on_the_results": {"notes": ["Aligned by the mean electrostatic potential, HSE06's valence-band top lies 0.45 eV below r²SCAN's, and its conduction-band bottom 0.22 eV above r²SCAN's, whose gap is 1.36 eV with the supercell's settings. Unless it is said below, a deep level stays put while those edges move, so its depth changes by that edge's shift.", "It isn't clear whether one of its orbitals shifts with a band edge from r²SCAN to HSE06, which leaves its donor level and its acceptor level unsettled.", "At a charge of −2, it has 3 S at 2.49 Å and 1 Se at 2.63 Å, where Ga had 3 S at 2.29 Å and 1 Se at 2.40 Å. At a charge of −1, with one unpaired electron and 41% of the atoms' spin on one Se, one Ag and one S, it has 3 S at 2.45 to 2.51 Å and 1 Se at 2.62 Å, where Ga had 3 S at 2.29 Å and 1 Se at 2.40 Å. At a charge of 0, it has 3 S at 2.42 to 2.52 Å and 1 Se at 2.62 Å, where Ga had 3 S at 2.29 Å and 1 Se at 2.40 Å.", "These energies put the crystal 3 meV per atom above its competing phases of other formulas, which is within the functional's error, so it is taken as level with them, which narrows the chemical potentials' range or fixes them.", "At a charge of 0 the defect can capture an electron from the conduction-band bottom, which frees 1.27 eV. Its luminescence isn't settled, since its level (0/−1) turns on whether one of its orbitals moves with a band edge, which is in doubt, so these numbers are only for information. The atoms then move, by 2.4 amu^½ Å in mass-weighted distance, and give 0.12 eV to phonons, so the emission peaks at 1.15 eV. Of that relaxation, 0.07 eV is the correction for the cell's size, mostly for the ions' polarisation beyond it. The motion and its forces are only those within the cell. They relax too little within the cell for the phonons' energy to be told from noise, but by a classical estimate the band is 0.18 eV wide at half its height at 300 K. As it came, that energy is 24 meV, for a Huang–Rhys factor of 4.9, which is only for information. The two states' parabolas cross 2.8 eV up, which is the classical barrier to capture without light. Any error in HSE06's gap passes into these energies.", "These numbers aren't settled, and are only for information. With the Fermi level at the valence-band top, the formation energy came out at 1.43 eV at a charge of 0. Counted from the valence-band top, the runs put the level (0/−1) at 0.76 eV.", "With the Fermi level less than 0.28 eV below the conduction-band bottom its energy is below zero, so it would form until it had pushed the Fermi level back."]}, "run_times": {"this_property": ["Our DFT code, r²SCAN single point (8 atoms, 60 k-points): 12 s on 4 vCPUs (AMD EPYC).", "Our DFT code, HSE06 single point with band energies (8 atoms, 100 k-points, bands at 3 k-points): 99 s on 16 vCPUs (AMD EPYC).", "Our DFT code, r²SCAN single point with band energies (8 atoms, 5×5×5 k-mesh, bands at 4 k-points): 16 s on 4 vCPUs (AMD EPYC).", "Our DFT code, r²SCAN DFPT Γ-point phonons, permittivity and Born charges with their ground state (8 atoms, 128 k-points, 726-point k-mesh for the density and further k-points of its own for the field's response): 2.3 min on 16 vCPUs (AMD EPYC).", "pydefect, finite-size charge corrections, 32 runs: 1 to 3 s each on 4 vCPUs, summing to 78 s.", "Its runs, timed or not, include those on the perfect crystal, and any on an element, but not those behind its hull of competing phases."]}}